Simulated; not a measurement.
{"material": "Ag(111) on TiO₂(100) (rutile structure)", "family": "metal films on oxides and halides", "design": {"metal": "Ag(111)", "substrate": "TiO2(100)"}, "interface": "Ag(111) on TiO₂(100) (rutile structure)", "metal_structure": "fcc", "model": "A clean film on a clean face, at 0 K. It is strained to a common cell with at least six of its atoms to a layer, and never to a smaller one or a multiple of that, even where the two lattices match, so it usually meets the face at many different sites. The work of adhesion is the work to part them, or twice the metal's surface energy if that is less. The contact angle follows from it by the Young–Dupré equation.", "method": "r²SCAN+rVV10 with PAW, in the DFT code. The film was then moved to a slab of eight layers, relaxed beforehand in the face's smallest cell. The work to part, the DFT structure and the distances are on those eight layers, and the ceramic's surface energy is on four. The metal's surface energy is for the film's own strain, by r²SCAN+rVV10, with its own PAW datasets and a smooth cutoff centred on 420 eV. The crystal was strained in the plane as the film is, and its planes' spacing was relaxed. A slab of eight such planes, with one cell in the plane and so no room to reconstruct, was relaxed along its normal, and counted from that crystal. Left free, its planes had moved sideways by under 0.5 Å. With no strain that method gives 1.20 J/m², against 1.24 at 450 eV in the DFT code. Each material's crystal, the ceramic's surface energy and an insulator's band edges were calculated once beforehand, and aren't among this design's timed runs. The crystals and edges are from the DFT code, and a surface energy whose method isn't given above is from the DFT code.", "check_against_measurements": {"summary": "The work of adhesion was compared with published wetting, mostly read at second hand (Harding 1970, Ogino 1973, Li 1992, Gladkikh 2015, and others). Nearly all is of liquid drops, whose works were divided by 0.78, the median ratio of the liquids' measured tensions to the calculated surface energies. On 46 pairs, changes were 0.73 J/m² off, against 0.84 for predicting none, but changes of substrate alone were no better than predicting none, and Fe, Co and Ni on silica came out about 1 J/m² too low. So the least change is supported only for a change of metal. A single contact angle, fitted to all pairs, does better, at 0.60. Pairs that reacted in the laboratory were left out, though some are allowed here, such as Ti on MgO. The angle was not scored, and the height and the barrier are unchecked. Three pairs that were found later, on Y₂O₃ and BaTiO₃, were missed by 0.4 to 0.6 J/m², and leave those figures nearly as they are. Only 16 of the listed crystals were compared, so the rest are unchecked, as are films of Sb, Bi and compounds.", "properties": {"work of adhesion": {"bar": "missed, with an error in a change of 0.73 J/m² where at most 0.45 was allowed, and 73% of signs right where 80% were needed", "least_change_taken_as_resolved": "0.8 J/m²"}}, "failed": {"a work of adhesion's change between two substrates": "an error in a change of 0.68 J/m², against a bar of 0.45 and 0.60 for predicting no change"}}, "warnings": ["There is no Hubbard U, and no spin unless the metal is a magnet, so electrons that pass to the oxide's cations are poorly described."], "caution": "Some of these results are doubtful; see the notes after them.", "work_of_adhesion_J_per_m2": 0.59, "work_to_part_J_per_m2": 0.59, "work_to_part_before_sides_relax_J_per_m2": null, "work_to_part_by_PET_MAD_J_per_m2": null, "given_back_as_sides_relax_J_per_m2": null, "contact_angle_degrees": 120, "metal_surface_energy_J_per_m2": 1.2, "ceramic_surface_energy_mean_of_both_faces_J_per_m2": 1.16, "first_layer_above_highest_ceramic_atom_angstrom": 2.27, "first_layer_to_nearest_ceramic_atom": {"Ag–O": {"least_angstrom": 2.4, "mean_angstrom": 2.77, "film_atoms": 10, "film_atoms_near_the_least": 6, "near_means_within_angstrom": 0.35}, "Ag–Ti": {"least_angstrom": 3.4, "mean_angstrom": 3.69, "film_atoms": 10, "film_atoms_near_the_least": 6, "near_means_within_angstrom": 0.35}}, "in_the_top_angstrom_of_a_cell_of_the_bare_face": "1 O and 1 Ti", "area_angstrom2": 67.6, "film_principal_strains": [-0.0187, -0.0414], "angle_as_laid_between_film_shortest_in_plane_bond_and_face_shortest_repeat_degrees": 19.0, "k_mesh": [4, 3, 1], "electron_barrier_with_HSE06_edges_eV": null, "ceramic_HSE06_gap_on_its_mesh_eV": 3.39, "barrier_range_over_the_middle_atoms_eV": null, "barrier_definition": "The bulk's HSE06 conduction edge, lined up on the electrostatic potential at the slab's middle atoms, less the slab's r²SCAN+rVV10 Fermi level. The range is the span of those atoms' line-ups. That span is between single sites of a thin, relaxed slab, and isn't the mean's error. In 173 test designs the innermost atoms alone moved the mean by at most about 0.25 eV.", "bulk_HSE06_and_r2SCAN_edges_seconds_on_16_CPUs": 7, "structure_relaxed_by_PET_MAD": {"cell_angstrom": [[-4.583, -5.904, 0.0], [9.167, -2.952, 0.0], [0.0, 0.0, 29.512]], "elements": ["O", "O", "O", "O", "O", "Ti", "Ti", "Ti", "Ti", "Ti", "O", "O", "O", "O", "O", "O", "O", "O", "O", "O", "Ti", "Ti", "Ti", "Ti", "Ti", "O", "O", "O", "O", "O", "O", "O", "O", "O", "O", "Ti", "Ti", "Ti", "Ti", "Ti", "O", "O", "O", "O", "O", "O", "O", "O", "O", "O", "Ti", "Ti", "Ti", "Ti", "Ti", "O", "O", "O", "O", "O", "Ag", "Ag", "Ag", "Ag", "Ag", "Ag", "Ag", "Ag", "Ag", "Ag", "Ag", "Ag", "Ag", "Ag", "Ag", "Ag", "Ag", "Ag", "Ag", "Ag", "Ag", "Ag", "Ag", "Ag", "Ag", "Ag", "Ag", "Ag", "Ag", "Ag", "Ag", "Ag", "Ag", "Ag", "Ag", "Ag", "Ag", "Ag", "Ag", "Ag"], "positions_angstrom": [[1.616, -5.904, 5.5], [-2.968, -5.904, 5.5], [1.616, -2.952, 5.5], [6.199, -5.904, 5.5], [6.199, -2.952, 5.5], [2.113, -4.427, 6.474], [-2.47, -4.427, 6.474], [2.113, -1.476, 6.474], [6.697, -4.427, 6.474], [2.113, -7.379, 6.474], [3.302, -5.904, 7.274], [-1.281, -5.904, 7.274], [3.302, -2.952, 7.274], [-1.281, -2.952, 7.274], [7.886, -2.952, 7.274], [0.923, -4.428, 7.854], [5.506, -7.38, 7.854], [0.923, -1.476, 7.854], [5.506, -4.428, 7.854], [0.923, -7.38, 7.854], [4.449, -5.903, 8.718], [-0.134, -5.903, 8.718], [4.449, -2.951, 8.718], [-0.134, -2.951, 8.718], [9.032, -2.951, 8.718], [3.686, -4.428, 9.639], [-0.897, -4.428, 9.639], [3.686, -1.476, 9.639], [-0.897, -1.476, 9.639], [3.686, -7.38, 9.639], [1.399, -5.905, 10.219], [-3.183, -5.904, 10.213], [1.399, -2.953, 10.214], [5.985, -5.901, 10.215], [5.984, -2.95, 10.219], [2.203, -4.424, 11.062], [-2.378, -4.424, 11.057], [2.204, -1.474, 11.057], [6.789, -4.423, 11.06], [2.206, -7.375, 11.065], [3.277, -5.903, 11.964], [-1.306, -5.904, 11.96], [3.276, -2.953, 11.957], [-1.307, -2.95, 11.964], [7.862, -2.95, 11.965], [1.074, -4.426, 12.577], [5.663, -7.379, 12.568], [1.075, -1.478, 12.572], [5.662, -4.427, 12.578], [1.077, -7.38, 12.583], [4.485, -5.9, 13.306], [-0.108, -5.906, 13.308], [4.475, -2.953, 13.303], [-0.108, -2.952, 13.309], [9.074, -2.95, 13.302], [3.956, -4.426, 14.351], [-0.621, -4.43, 14.352], [3.945, -1.483, 14.344], [-0.609, -1.468, 14.355], [3.982, -7.372, 14.353], [-1.116, -7.977, 16.75], [-0.188, -5.317, 16.787], [-3.849, -8.583, 16.838], [1.628, -7.412, 16.814], [-2.036, -10.656, 16.725], [3.448, -9.511, 16.75], [4.372, -6.848, 16.767], [0.715, -10.072, 16.774], [6.211, -8.892, 16.84], [2.524, -12.153, 16.799], [-2.302, -9.058, 19.206], [-1.391, -6.403, 19.223], [-5.069, -9.654, 19.241], [0.429, -8.476, 19.219], [1.357, -5.807, 19.21], [2.264, -10.535, 19.21], [3.184, -7.888, 19.211], [-0.487, -11.137, 19.199], [5.01, -9.95, 19.244], [5.928, -7.289, 19.233], [-3.515, -10.126, 21.659], [-2.598, -7.47, 21.659], [-1.681, -4.813, 21.659], [-0.765, -9.536, 21.659], [0.152, -6.879, 21.659], [1.069, -11.602, 21.659], [1.985, -8.945, 21.659], [2.902, -6.289, 21.659], [3.819, -11.012, 21.659], [4.736, -8.355, 21.659], [-1.07, -7.962, 24.012], [-0.154, -5.305, 24.012], [-3.82, -8.552, 24.012], [1.68, -7.371, 24.012], [-1.987, -10.618, 24.012], [3.513, -9.437, 24.012], [4.43, -6.781, 24.012], [0.763, -10.028, 24.012], [6.263, -8.847, 24.012], [2.596, -12.094, 24.012]]}, "structure_relaxed_by_DFT": {"cell_angstrom": [[-4.583, -5.904, 0.0], [9.167, -2.952, 0.0], [0.0, 0.0, 38.61]], "elements": ["O", "O", "O", "O", "O", "Ti", "Ti", "Ti", "Ti", "Ti", "O", "O", "O", "O", "O", "O", "O", "O", "O", "O", "Ti", "Ti", "Ti", "Ti", "Ti", "O", "O", "O", "O", "O", "O", "O", "O", "O", "O", "Ti", "Ti", "Ti", "Ti", "Ti", "O", "O", "O", "O", "O", "O", "O", "O", "O", "O", "Ti", "Ti", "Ti", "Ti", "Ti", "O", "O", "O", "O", "O", "O", "O", "O", "O", "O", "Ti", "Ti", "Ti", "Ti", "Ti", "O", "O", "O", "O", "O", "O", "O", "O", "O", "O", "Ti", "Ti", "Ti", "Ti", "Ti", "O", "O", "O", "O", "O", "O", "O", "O", "O", "O", "Ti", "Ti", "Ti", "Ti", "Ti", "O", "O", "O", "O", "O", "O", "O", "O", "O", "O", "Ti", "Ti", "Ti", "Ti", "Ti", "O", "O", "O", "O", "O", "Ag", "Ag", "Ag", "Ag", "Ag", "Ag", "Ag", "Ag", "Ag", "Ag", "Ag", "Ag", "Ag", "Ag", "Ag", "Ag", "Ag", "Ag", "Ag", "Ag", "Ag", "Ag", "Ag", "Ag", "Ag", "Ag", "Ag", "Ag", "Ag", "Ag", "Ag", "Ag", "Ag", "Ag", "Ag", "Ag", "Ag", "Ag", "Ag", "Ag"], "positions_angstrom": [[1.628, -5.881, 5.661], [-2.955, -5.881, 5.661], [1.629, -2.93, 5.661], [-2.955, -2.93, 5.661], [-2.955, 0.022, 5.661], [2.131, -4.405, 6.634], [-2.452, -4.405, 6.634], [2.132, -1.454, 6.634], [-2.452, -1.454, 6.634], [-2.452, 1.498, 6.634], [3.327, -5.881, 7.418], [-1.256, -5.881, 7.418], [3.327, -2.93, 7.418], [-1.256, -2.93, 7.417], [-1.256, 0.022, 7.418], [0.89, -4.407, 17.222], [-3.695, -4.406, 17.222], [0.889, -1.454, 17.222], [-3.695, -1.454, 17.223], [-3.694, 1.498, 17.223], [4.504, -5.881, 18.047], [-0.077, -5.883, 18.045], [4.504, -2.931, 18.048], [-0.077, -2.93, 18.044], [-0.078, 0.022, 18.046], [3.665, -4.407, 19.0], [-0.916, -4.406, 18.999], [3.666, -1.455, 18.999], [-0.915, -1.454, 19.0], [-0.918, 1.498, 19.001], [1.371, -5.883, 19.547], [-3.21, -5.882, 19.544], [1.372, -2.931, 19.544], [-3.208, -2.93, 19.543], [-3.21, 0.023, 19.546], [2.227, -4.407, 20.369], [-2.35, -4.406, 20.361], [2.228, -1.455, 20.364], [-2.351, -1.454, 20.363], [-2.352, 1.498, 20.366], [3.26, -5.879, 21.294], [-1.322, -5.883, 21.288], [3.26, -2.935, 21.291], [-1.322, -2.93, 21.295], [-1.32, 0.022, 21.292], [1.06, -4.406, 21.892], [-3.515, -4.406, 21.885], [1.062, -1.457, 21.885], [-3.517, -1.454, 21.883], [-3.518, 1.496, 21.895], [4.501, -5.882, 22.606], [-0.095, -5.886, 22.612], [4.498, -2.931, 22.605], [-0.092, -2.933, 22.616], [-0.082, 0.024, 22.604], [3.988, -4.409, 23.685], [-0.63, -4.411, 23.67], [3.942, -1.464, 23.652], [-0.609, -1.447, 23.67], [-0.617, 1.504, 23.659], [0.877, -4.406, 12.612], [-3.706, -4.406, 12.612], [0.877, -1.454, 12.612], [-3.706, -1.454, 12.612], [-3.706, 1.498, 12.612], [4.504, -5.881, 13.473], [-0.08, -5.881, 13.473], [4.504, -2.929, 13.472], [-0.08, -2.929, 13.474], [-0.08, 0.022, 13.473], [3.64, -4.406, 14.394], [-0.943, -4.406, 14.394], [3.64, -1.454, 14.394], [-0.943, -1.454, 14.394], [-0.943, 1.498, 14.394], [1.349, -5.882, 14.916], [-3.234, -5.882, 14.916], [1.349, -2.93, 14.916], [-3.234, -2.93, 14.916], [-3.234, 0.022, 14.916], [2.228, -4.405, 15.772], [-2.357, -4.405, 15.773], [2.228, -1.453, 15.772], [-2.357, -1.453, 15.774], [-2.356, 1.499, 15.773], [3.172, -5.882, 16.695], [-1.411, -5.882, 16.695], [3.172, -2.93, 16.695], [-1.411, -2.93, 16.695], [-1.412, 0.022, 16.695], [0.94, -4.405, 8.021], [-3.643, -4.406, 8.021], [0.94, -1.454, 8.02], [-3.643, -1.454, 8.021], [-3.643, 1.498, 8.021], [4.471, -5.881, 8.874], [-0.112, -5.882, 8.874], [4.471, -2.93, 8.874], [-0.112, -2.93, 8.873], [-0.112, 0.022, 8.873], [3.649, -4.406, 9.767], [-0.934, -4.405, 9.767], [3.649, -1.454, 9.767], [-0.934, -1.454, 9.766], [-0.934, 1.498, 9.767], [1.366, -5.881, 10.314], [-3.217, -5.881, 10.314], [1.366, -2.93, 10.314], [-3.217, -2.93, 10.314], [-3.217, 0.022, 10.314], [2.203, -4.405, 11.202], [-2.38, -4.405, 11.202], [2.203, -1.454, 11.202], [-2.38, -1.454, 11.202], [-2.38, 1.498, 11.202], [3.176, -5.881, 12.087], [-1.408, -5.882, 12.087], [3.176, -2.93, 12.087], [-1.408, -2.93, 12.087], [-1.408, 0.022, 12.087], [-1.075, -7.971, 25.935], [-0.139, -5.31, 25.964], [-3.805, -8.577, 26.011], [1.675, -7.408, 25.962], [-1.993, -10.649, 25.878], [3.485, -9.511, 25.938], [4.419, -6.848, 25.956], [0.755, -10.071, 25.934], [6.256, -8.888, 26.016], [2.567, -12.153, 25.956], [-2.272, -9.063, 28.342], [-1.359, -6.404, 28.366], [-5.042, -9.652, 28.375], [0.458, -8.478, 28.347], [1.386, -5.81, 28.334], [2.29, -10.54, 28.341], [3.211, -7.891, 28.351], [-0.46, -11.137, 28.336], [5.037, -9.951, 28.38], [5.956, -7.29, 28.365], [-3.523, -10.128, 30.752], [-2.606, -7.472, 30.752], [-1.689, -4.815, 30.752], [-0.773, -9.538, 30.752], [0.144, -6.881, 30.752], [1.061, -11.604, 30.752], [1.977, -8.948, 30.752], [2.894, -6.291, 30.752], [3.811, -11.014, 30.752], [4.727, -8.357, 30.752], [-1.078, -7.964, 33.105], [-0.162, -5.307, 33.105], [-3.828, -8.554, 33.105], [1.672, -7.373, 33.105], [-1.995, -10.62, 33.105], [3.505, -9.44, 33.105], [4.422, -6.783, 33.105], [0.755, -10.03, 33.105], [6.255, -8.849, 33.105], [2.588, -12.096, 33.105]]}, "notes_on_the_results": {"warnings": ["The energies of rutile's (100) slabs converge slowly with their thickness, and no thicker one was tried under this film.", "To fit the cell, the film's area is reduced by over 5%. The metal's surface energy is that strained film's. The comparison with measurements used unstrained ones, so it doesn't test this one.", "The work to part, the contact angle and any cap on the work of adhesion are the strained film's too. A thick film or a drop would shed the strain, and its values would need a less strained cell."], "why_null": "work_to_part_before_sides_relax_J_per_m2, work_to_part_by_PET_MAD_J_per_m2 and given_back_as_sides_relax_J_per_m2 weren't calculated for the slabs that give the work to part. Values of electron_barrier_with_HSE06_edges_eV and barrier_range_over_the_middle_atoms_eV that aren't known to be sound are left out."}, "run_times": ["search of a film's placings with PET-MAD (100 atoms): 40 s on 16 vCPUs (Intel Xeon).", "r²SCAN+rVV10 relaxation of a slab, 5 runs (40 to 100 atoms): 56 to 171 s each on 16 vCPUs (AMD EPYC, Intel Xeon).", "r²SCAN+rVV10 relaxation of a joined cell (160 atoms): 1,426 s on 16 vCPUs (Intel Xeon).", "r²SCAN+rVV10 relaxation of a bare slab, 2 runs (120 atoms): 83 to 217 s each on 16 vCPUs (AMD EPYC).", "r²SCAN+rVV10 relaxation of a bare film in the DFT code, 2 runs (40 atoms): 40 to 57 s each on 16 vCPUs (AMD EPYC).", "r²SCAN+rVV10 relaxation of a metal's crystal and slab, 4 runs (8 atoms): 20 to 37 s each on 16 vCPUs (AMD EPYC, Intel Xeon)."]}